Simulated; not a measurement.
{"material": "amorphous Si₇₀N₁₈B₁₂ at 2.525 g/cm³", "family": "covalent amorphous films", "design": {"base": "Si", "second": "N", "second_percent": 18, "third": "B", "third_percent": 12, "fourth": null, "fourth_percent": 0, "packing": 101}, "nominal_atomic_percent": {"B": 12.0, "N": 18.0, "Si": 70.0}, "method": "One cell of this glass, which learned potentials quenched from the melt and DFT then relaxed. One cell's values scatter about the glass's. Springs hindered gas molecules from forming while it was hot, and where there is Si they also hinder any O from bonding to C or H. The density is an input. So fast a quench leaves far more dangling bonds than a real film has, and the composition may really crystallise or unmix. VASP then calculated the cells in r²SCAN+rVV10 at one k-point, without spin. A cell counts as relaxed if no force is over 0.15 eV/Å. A learned potential proposes how the ions follow a strain or a field, and directions in which it slides are pinned. That can leave one cell's modulus a fifth too high. The moduli are Voigt's averages, an upper bound. Neighbours are counted within 0.4 Å of the sum of their covalent radii but not across four-membered rings, and their means are over the atoms other than hydrogen. The mean bond length averages each kind of bond's median, and leaves out bonds to hydrogen. The formation energy is from the elements' crystals and molecules, whose runs had their own cutoff and k-meshes, with no correction. The electrons' responses are plain r²SCAN's. The spectrum is of independent electrons on a finer mesh, with the empty bands raised by HSE06's shift. The index is at 633 nm, from ε∞ in a finite field, with that spectrum's dispersion. A defect's absorption can pull a cell's index below √ε∞.", "check_against_measurements": {"summary": "Against measurements on deposited films, at their measured densities, this method's mean error, and its root-mean-square error in a change, were: Young's modulus 15% high and 31% (9 cases, and 4 with no value); index 31% high and 76% (10 cases, and 7 with no value); dielectric constant κ 4% low and 23% (13 cases, and 1 with no value). Over amorphous materials of all sorts, they were 1% high and 2% for 50 bond lengths, and 1% high and 13% for 53 coordination numbers. The index did no better than predicting no change. No formation energy or thermal conductivity was compared.", "properties": {"Young's modulus": {"bar": "missed, with an error in a change of 31%, against a bar of 22% and 143% for predicting no change", "least_change_taken_as_resolved": "37%"}, "dielectric constant κ": {"bar": "missed, with an error in a change of 23%, against a bar of 15% and 40% for predicting no change", "least_change_taken_as_resolved": "27%"}, "mean bond length": {"bar": "missed, with an error in a change of 2.7% among films, against a bar of 2% and 22% for predicting no change", "least_change_taken_as_resolved": "4%"}, "mean coordination number": {"bar": "missed, with an error in a change of 13% (15% among films), against a bar of 10% and 69% for predicting no change", "least_change_taken_as_resolved": "17%"}}, "failed": {"refractive index": "an error in a change of 76%, against a bar of 3.5% and 18% for predicting no change"}}, "atoms_in_the_cell": {"B": 12, "N": 18, "Si": 70}, "density_g_per_cm3": 2.525, "youngs_modulus_gpa": 141.752, "mean_coordination": 3.88, "mean_bond_length_angstrom": 2.122, "formation_energy_ev_per_atom": -0.074, "pressure_gpa": 0.717, "bulk_modulus_gpa": 99.301, "shear_modulus_gpa": 56.158, "hse06_gap_between_levels_at_gamma_ev": 0.61, "failures": ["It gave no response to a field. Its ε∞ was very uneven or far too large, as a level in the gap can make it, and is left out."], "structure_from_the_learned_potential": {"cubic_cell_side_angstrom": 11.558, "positions_angstrom": {"B": [[8.754, 4.746, 0.588], [1.459, 1.397, 6.3], [1.315, 7.208, 7.795], [6.42, 0.034, 6.364], [8.396, 9.174, 9.048], [5.567, 8.715, 2.884], [7.375, 4.182, 8.91], [4.904, 1.661, 3.622], [8.13, 4.939, 7.617], [5.564, 8.952, 1.163], [3.618, 0.445, 1.963], [4.519, 3.911, 4.625]], "N": [[11.232, 9.518, 5.155], [5.459, 0.835, 7.138], [9.177, 10.661, 1.744], [2.833, 0.987, 6.021], [3.777, 0.773, 3.351], [0.321, 0.476, 6.399], [11.437, 0.848, 1.827], [0.412, 9.627, 2.398], [7.782, 0.448, 6.138], [2.478, 11.342, 1.436], [4.066, 3.248, 7.379], [8.836, 1.809, 2.048], [1.242, 11.546, 4.001], [3.409, 9.995, 4.888], [9.947, 0.224, 4.187], [5.919, 1.73, 2.579], [4.92, 2.447, 4.849], [5.932, 10.406, 5.731]], "Si": [[1.85, 5.798, 2.737], [11.417, 0.745, 9.82], [3.281, 4.399, 6.191], [7.912, 4.08, 4.065], [1.69, 2.26, 9.806], [3.802, 8.753, 3.745], [10.666, 0.494, 7.655], [0.171, 8.567, 3.806], [8.569, 11.028, 0.128], [3.043, 10.235, 8.149], [9.954, 5.196, 8.484], [9.736, 9.305, 10.586], [9.876, 0.482, 2.467], [5.637, 6.61, 2.985], [3.899, 3.315, 9.102], [5.329, 1.016, 1.058], [7.033, 6.38, 6.596], [1.83, 7.197, 0.813], [9.474, 2.88, 0.806], [9.23, 8.914, 1.574], [0.047, 8.761, 0.921], [0.947, 9.086, 8.415], [7.274, 8.063, 0.493], [6.542, 10.067, 9.407], [2.708, 10.595, 11.418], [6.185, 5.82, 9.389], [8.208, 0.087, 4.499], [0.082, 2.606, 1.638], [7.106, 4.251, 10.979], [4.429, 9.72, 6.278], [3.441, 0.442, 9.644], [1.615, 3.511, 0.191], [6.282, 10.585, 0.16], [4.962, 7.583, 7.214], [10.026, 9.817, 8.012], [9.323, 5.242, 2.541], [1.191, 3.396, 6.365], [2.829, 0.018, 4.595], [2.101, 7.335, 4.385], [3.985, 4.875, 2.829], [11.052, 4.615, 5.453], [7.09, 5.895, 1.208], [3.795, 4.222, 0.582], [1.725, 5.856, 9.151], [1.025, 11.225, 2.345], [9.779, 5.845, 10.736], [2.846, 6.704, 6.591], [4.553, 8.741, 9.26], [6.815, 9.661, 4.353], [6.066, 5.251, 4.789], [4.342, 1.873, 6.371], [5.279, 2.788, 11.072], [8.698, 1.623, 7.053], [3.895, 8.522, 0.019], [0.55, 10.082, 10.521], [7.533, 1.947, 3.186], [8.163, 7.931, 5.176], [3.882, 5.466, 10.08], [0.61, 5.639, 11.158], [9.622, 7.427, 3.365], [11.405, 11.216, 4.97], [10.152, 8.553, 6.149], [5.731, 0.664, 8.85], [11.492, 4.458, 3.134], [9.275, 1.436, 10.57], [7.6, 2.161, 9.053], [8.945, 3.791, 6.139], [8.027, 7.423, 9.924], [11.19, 6.554, 6.907], [0.545, 3.903, 8.499]]}}, "structure_relaxed_by_dft": {"cubic_cell_side_angstrom": 11.558, "positions_angstrom": {"B": [[8.816, 4.723, 0.593], [1.466, 1.397, 6.268], [1.191, 7.16, 7.775], [6.416, 0.103, 6.372], [8.562, 9.249, 9.156], [5.533, 8.776, 2.896], [7.816, 4.133, 9.051], [4.888, 1.668, 3.57], [7.894, 4.942, 7.594], [5.612, 8.916, 1.129], [3.598, 0.449, 1.932], [4.501, 3.923, 4.54]], "N": [[11.159, 9.475, 5.149], [5.488, 0.937, 7.158], [9.082, 10.678, 1.928], [2.85, 0.999, 5.998], [3.765, 0.768, 3.319], [0.375, 0.431, 6.415], [11.423, 0.834, 1.856], [0.341, 9.592, 2.38], [7.793, 0.454, 6.161], [2.457, 11.304, 1.434], [4.033, 3.316, 7.296], [8.862, 1.844, 2.094], [1.224, 11.488, 4.001], [3.381, 9.991, 4.881], [9.951, 0.251, 4.263], [5.92, 1.717, 2.532], [4.915, 2.457, 4.79], [5.884, 10.496, 5.732]], "Si": [[1.794, 5.785, 2.716], [11.418, 0.688, 9.84], [3.207, 4.441, 6.078], [7.867, 4.065, 4.079], [1.675, 2.186, 9.845], [3.752, 8.808, 3.676], [10.707, 0.48, 7.653], [0.141, 8.532, 3.814], [8.532, 11.036, 0.275], [3.007, 10.232, 8.158], [9.941, 4.936, 8.608], [9.763, 9.282, 10.889], [9.87, 0.508, 2.55], [5.561, 6.677, 2.977], [4.066, 3.497, 9.001], [5.324, 1.027, 1.005], [6.881, 6.44, 6.551], [1.862, 7.171, 0.794], [9.533, 2.874, 0.823], [9.132, 8.943, 1.702], [0.087, 8.743, 0.886], [0.905, 9.056, 8.366], [7.294, 7.996, 0.49], [6.615, 10.124, 9.449], [2.705, 10.552, 11.42], [6.533, 5.857, 9.195], [8.202, 0.089, 4.517], [0.132, 2.588, 1.665], [7.097, 4.311, 11.041], [4.396, 9.795, 6.282], [3.416, 0.433, 9.645], [1.661, 3.493, 0.193], [6.258, 10.602, 0.196], [4.834, 7.65, 7.169], [10.101, 9.817, 8.002], [9.282, 5.211, 2.562], [1.154, 3.361, 6.26], [2.819, 0.02, 4.576], [2.095, 7.351, 4.32], [3.959, 4.913, 2.736], [10.966, 4.593, 5.476], [7.067, 5.867, 1.236], [3.847, 4.318, 0.457], [1.718, 5.808, 9.087], [1.0, 11.192, 2.345], [9.875, 5.811, 10.778], [2.731, 6.718, 6.534], [4.605, 8.758, 9.257], [6.759, 9.716, 4.355], [6.028, 5.269, 4.746], [4.338, 1.904, 6.326], [5.288, 2.798, 11.022], [8.747, 1.598, 7.064], [3.917, 8.504, 0.014], [0.575, 10.053, 10.489], [7.517, 1.949, 3.186], [8.094, 7.97, 5.157], [3.949, 5.617, 9.937], [0.677, 5.604, 11.135], [9.595, 7.389, 3.378], [11.404, 11.178, 5.002], [10.055, 8.554, 6.169], [5.75, 0.704, 8.871], [11.445, 4.425, 3.161], [9.326, 1.352, 10.664], [7.757, 2.088, 9.107], [8.849, 3.756, 6.151], [8.212, 7.461, 9.973], [11.028, 6.488, 6.955], [0.663, 3.789, 8.442]]}}, "run_times": ["melt and quenches on learned NEPs in LAMMPS, and an anneal on PET-MAD-S 1.6, 6 runs (100 atoms): 3,446 to 3,553 s each on 4 vCPUs (AMD EPYC).", "r²SCAN+rVV10 relaxation in VASP, 6 runs (100 atoms): 480 to 857 s each on 16 vCPUs (AMD EPYC, Intel Xeon).", "r²SCAN response to a field in VASP, with no result, 2 runs: 76 to 90 s each on 16 vCPUs (AMD EPYC).", "r²SCAN+rVV10 elastic constants in VASP, 6 runs (100 atoms): 993 to 1,242 s each on 16 vCPUs (AMD EPYC).", "HSE06 levels in VASP, 4 runs (100 atoms): 100 to 196 s each on 16 vCPUs (AMD EPYC, Intel Xeon).", "r²SCAN optical spectrum in VASP, 4 runs (100 atoms): 436 to 765 s each on 16 vCPUs (AMD EPYC, Intel Xeon).", "r²SCAN response to a field in VASP, 2 runs (100 atoms): 2,138 to 3,204 s each on 16 vCPUs (AMD EPYC).", "r²SCAN+rVV10 force constants in VASP, 2 runs (100 atoms): 914 to 936 s each on 16 vCPUs (AMD EPYC)."]}